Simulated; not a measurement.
{"formula": "CH6N8O5", "space_group": "P2_1/m", "property": "electric field gradients and quadrupole couplings", "method": {"name": "r²SCAN+rVV10", "program": "dft", "known_error": "In our tests on 74 crystals, 83 quadrupole couplings of various elements lay typically 10% from the measured ones, and within 25% four times in five, though small ones can be far off."}, "notes": ["The gradients are for atoms at rest. Vzz is the tensor's principal value of largest size. A coupling is the size of eQVzz/h, for the isotope's tabulated quadrupole moment Q (Stone, IAEA, INDC(NDS)-0833, 2021). A site's number counts its element's sites in the structure's order.", "Our tests had no ²H, and no ¹⁴N in a molecule. Where water or a CH₃, NH₃ or NH₄ group turns, a measured coupling is an average, and can be far smaller.", "The remaining notes are on the crystal's structure and ground state.", "In a crystal of molecules, the gap in r²SCAN+rVV10 was typically 35 to 45% narrower than by G₀W₀ in our tests."], "caution": "Some of these results are doubtful; see the notes after them.", "structure": {"cell": {"a": 7.184, "b": 5.739, "c": 9.818, "beta": 110.46}, "sites": [["C", "2e", 0.094, 0.25, 0.1512], ["H", "2e", 0.034, 0.25, 0.7571], ["H", "2e", 0.2034, 0.25, 0.3713], ["H", "2e", 0.2539, 0.25, 0.0203], ["H", "2e", 0.2512, 0.25, 0.7635], ["H", "2e", 0.3965, 0.25, 0.2086], ["H", "2e", 0.9446, 0.25, 0.2943], ["O", "2e", 0.1698, 0.25, 0.8242], ["O", "2e", 0.3687, 0.25, 0.6057], ["O", "2e", 0.6893, 0.25, 0.7138], ["O", "2e", 0.6927, 0.25, 0.3113], ["O", "2e", 0.8822, 0.25, 0.5377], ["N", "2e", 0.0792, 0.25, 0.2809], ["N", "2e", 0.2626, 0.25, 0.1267], ["N", "2e", 0.5387, 0.25, 0.4637], ["N", "2e", 0.5414, 0.25, 0.6042], ["N", "2e", 0.5977, 0.25, 0.0094], ["N", "2e", 0.7173, 0.25, 0.4437], ["N", "2e", 0.7613, 0.25, 0.0291], ["N", "2e", 0.9306, 0.25, 0.0241]], "relaxed_in": "r²SCAN+rVV10", "starting_structure": "a measured one from the Crystallography Open Database"}, "values": {"sites": {"C": {"Vzz_1e21_V_per_m2": 2.14, "asymmetry": 0.98}, "H1": {"Vzz_1e21_V_per_m2": 4.07, "asymmetry": 0.12, "isotope": "2H", "quadrupole_coupling_size_MHz": 0.281, "highest_NQR_line_MHz": 0.219}, "H2": {"Vzz_1e21_V_per_m2": 3.37, "asymmetry": 0.15, "isotope": "2H", "quadrupole_coupling_size_MHz": 0.233, "highest_NQR_line_MHz": 0.183}, "H3": {"Vzz_1e21_V_per_m2": 2.87, "asymmetry": 0.18, "isotope": "2H", "quadrupole_coupling_size_MHz": 0.199, "highest_NQR_line_MHz": 0.158}, "H4": {"Vzz_1e21_V_per_m2": 3.99, "asymmetry": 0.13, "isotope": "2H", "quadrupole_coupling_size_MHz": 0.276, "highest_NQR_line_MHz": 0.216}, "H5": {"Vzz_1e21_V_per_m2": 3.29, "asymmetry": 0.16, "isotope": "2H", "quadrupole_coupling_size_MHz": 0.228, "highest_NQR_line_MHz": 0.18}, "H6": {"Vzz_1e21_V_per_m2": 3.05, "asymmetry": 0.21, "isotope": "2H", "quadrupole_coupling_size_MHz": 0.211, "highest_NQR_line_MHz": 0.169}, "O1": {"Vzz_1e21_V_per_m2": -15.0, "asymmetry": 0.78, "isotope": "17O", "quadrupole_coupling_size_MHz": 9.28, "highest_NQR_line_MHz": 2.54}, "O2": {"Vzz_1e21_V_per_m2": 20.9, "asymmetry": 0.88, "isotope": "17O", "quadrupole_coupling_size_MHz": 12.9, "highest_NQR_line_MHz": 3.49}, "O3": {"Vzz_1e21_V_per_m2": -21.7, "asymmetry": 0.82, "isotope": "17O", "quadrupole_coupling_size_MHz": 13.4, "highest_NQR_line_MHz": 3.66}, "O4": {"Vzz_1e21_V_per_m2": 20.9, "asymmetry": 0.77, "isotope": "17O", "quadrupole_coupling_size_MHz": 12.9, "highest_NQR_line_MHz": 3.54}, "O5": {"Vzz_1e21_V_per_m2": -21.4, "asymmetry": 0.86, "isotope": "17O", "quadrupole_coupling_size_MHz": 13.2, "highest_NQR_line_MHz": 3.58}, "N1": {"Vzz_1e21_V_per_m2": -7.05, "asymmetry": 0.48, "Vzz_axis": "along b", "isotope": "14N", "quadrupole_coupling_size_MHz": 3.48, "highest_NQR_line_MHz": 3.03}, "N2": {"Vzz_1e21_V_per_m2": -6.37, "asymmetry": 0.56, "Vzz_axis": "along b", "isotope": "14N", "quadrupole_coupling_size_MHz": 3.15, "highest_NQR_line_MHz": 2.8}, "N3": {"Vzz_1e21_V_per_m2": 11.2, "asymmetry": 0.35, "Vzz_axis": "at 31° to its shortest bond (to N)", "isotope": "14N", "quadrupole_coupling_size_MHz": 5.51, "highest_NQR_line_MHz": 4.62}, "N4": {"Vzz_1e21_V_per_m2": 0.47, "asymmetry": 0.22, "Vzz_axis": "towards a neighbouring O", "isotope": "14N", "quadrupole_coupling_size_MHz": 0.235, "highest_NQR_line_MHz": 0.189}, "N5": {"Vzz_1e21_V_per_m2": 4.47, "asymmetry": 0.41, "Vzz_axis": "at 83° to its shortest bond (to N)", "isotope": "14N", "quadrupole_coupling_size_MHz": 2.21, "highest_NQR_line_MHz": 1.88}, "N6": {"Vzz_1e21_V_per_m2": 0.58, "asymmetry": 0.37, "Vzz_axis": "towards a neighbouring O", "isotope": "14N", "quadrupole_coupling_size_MHz": 0.288, "highest_NQR_line_MHz": 0.243}, "N7": {"Vzz_1e21_V_per_m2": -1.45, "asymmetry": 0.98, "isotope": "14N", "quadrupole_coupling_size_MHz": 0.716, "highest_NQR_line_MHz": 0.713}, "N8": {"Vzz_1e21_V_per_m2": 10.8, "asymmetry": 0.25, "Vzz_axis": "at 15° to its shortest bond (to N)", "isotope": "14N", "quadrupole_coupling_size_MHz": 5.33, "highest_NQR_line_MHz": 4.33}}}, "ground_state": {"method": "r²SCAN+rVV10", "program": "dft", "energy_above_hull_meV_per_atom": 498, "magnetic_order": "none"}, "notes_on_the_results": {"notes": ["By Löwdin's projections, N1's p orbital along the axis of Vzz holds 1.62 electrons, and the two across it 1.30 each on average; N3's p orbital along the axis of Vzz holds 0.90 electrons, and the two across it 1.42 each on average; N8's p orbital along the axis of Vzz holds 0.99 electrons, and the two across it 1.44 each on average. These counts move charge from anions to cations, so they compare only between sites with like neighbours, and to about 0.03 electron. In our tests such counts followed large changes of a gradient, but not always those of about 10%.", "Where the asymmetry is near 1, Vzz's sign and axis say little."]}, "run_times": {"this_property": ["r²SCAN+rVV10 single point with electric field gradients (40 atoms, 96 k-points): 8 s on 16 vCPUs (AMD EPYC).", "r²SCAN+rVV10 single point (40 atoms, 96 k-points): 26 s on 16 vCPUs (Intel Xeon).", "Together these used 9.1 vCPU-minutes."]}}